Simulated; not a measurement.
{"formula": "NaLiNi(PO4)F", "space_group": "P2_1/c", "property": "refractive index and optical absorption", "method": {"name": "r²SCAN+U by independent particles, moved to HSE06's gap, without excitons, local fields, phonons or spin–orbit coupling", "program": "dft", "known_error": "We have no test on magnets, and in our tests on 54 other crystals with direct gaps over 1.2 eV, it missed the refractive index measured below the gap by 3% on average."}, "notes": ["In a magnet one shift for all transitions is crude, and those within an ion's own shell, which colour many such crystals, are missing.", "The onsets share the error of HSE06's gap. In our tests on 44 magnetic insulators of 3d metals, HSE06 missed the measured gap, mostly an edge of absorption, by 0.7 eV on average, and was usually too wide.", "Coordinates of k are in the reciprocal axes of the conventional cell.", "The remaining notes are on the crystal's structure and ground state.", "In our tests on oxides of divalent Mn or Ni, the gap in r²SCAN with a U was mostly too narrow, by up to 1.8 eV.", "r²SCAN+U can choose the wrong magnetic order, or give one to a crystal that really has none."], "caution": "The crystal's structure or ground state is in some doubt; see the notes after the results.", "structure": {"cell": {"a": 6.782, "b": 11.174, "c": 5.011, "beta": 89.68}, "sites": [["Na", "4e", 0.0123, 0.1658, 0.2466], ["Li", "4e", 0.2386, 0.08, 0.7347], ["Ni", "4e", 0.4799, 0.1722, 0.266], ["P", "4e", 0.2561, 0.5817, 0.7263], ["O", "4e", 0.0433, 0.6244, 0.7633], ["O", "4e", 0.2826, 0.0417, 0.359], ["O", "4e", 0.3043, 0.5731, 0.4239], ["O", "4e", 0.3968, 0.6714, 0.8637], ["F", "4e", 0.29, 0.2118, 0.9622]], "relaxed_in": "r²SCAN+U (U = 2.4 eV on Ni)", "starting_structure": "a measured one from the Crystallography Open Database"}, "values": {"refractive_index_at_long_wavelengths": 1.61, "electronic_permittivity": 2.58, "refractive_index_at_589_nm": 1.62, "birefringence_at_long_wavelengths": 0.007, "birefringence_at_589_nm": 0.008, "abbe_number": 68, "onset_of_direct_absorption_at_1_per_μm_eV": 5.95, "onset_above_band_gap_eV": 0.2, "onset_of_direct_absorption_at_10_per_μm_eV": 6.56, "direct_absorption_at_589_nm_per_μm": 0, "efficiency_of_an_ideal_solar_cell_0.5_μm_thick_by_direct_absorption_percent": 0.0}, "ground_state": {"method": "r²SCAN+U", "program": "dft", "energy_above_hull_meV_per_atom": 0, "magnetic_order": "ferromagnetic", "kind_of_order_is_decided_in_this_method": false}, "notes_on_the_results": {"notes": ["Every transition is moved up by 1.20 eV, which makes the least direct gap 5.95 eV, as in HSE06. The band gap in HSE06 is 5.75 eV, and without a phonon or the flip of a spin nothing is absorbed between the two.", "The transition across r²SCAN+U's least direct gap, at a point near k = (0.19, 0.11, 0.42), is weak: its Kane energy 2|p|²/m is 0.04 eV, as a mean over polarisations. Several states lie at each end, and the Kane energy is summed over those at one end. No transition at that point up to 3.0 eV higher has a mean Kane energy of 1 eV.", "The polarisations' onsets lie close together: their spread, from where one reaches 1 per μm to where all do, is 0.02 eV.", "Up to 13 eV, the mean ε₂, smoothed, has peaks of 0.62 at 6.8 eV and 2.6 at 11.8 eV.", "The remaining notes are on the crystal's structure and ground state.", "The magnetic order is undecided, since the lowest states are too close to rank with confidence.", "The gap depends on the order: in r²SCAN+U and on the same k-points, another state, with opposed spins and no net moment, has a gap that is 0.07 eV wider."]}, "run_times": {"this_property": ["HSE06 single point with band energies (36 atoms, 18 k-points, bands at 8 k-points, spin-polarised): 1.8 min on 16 vCPUs (AMD EPYC).", "r²SCAN+U single point with independent-particle optics, 2 runs (36 atoms, 108 k-points, spin-polarised): 2.2 min (1 k-point for the optics, 81 empty bands) and 20 min (111 empty bands) on 16 vCPUs (AMD EPYC).", "Together these used 6.3 vCPU-hours."]}}